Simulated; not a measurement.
{"formula": "Y3Mg3RhPt2", "space_group": "P-62m", "property": "optical response and colour of a metal", "method": {"name": "r²SCAN", "program": "our DFT code", "known_error": "In our tests on 21 metals, its reflectance near 633 nm missed the measured one by 4 percentage points in the median, but by 19 to 28 in copper, TiN and AuAl₂, and in an earlier test by 38 in VN."}, "notes": ["The spectrum is that of independent particles, without local fields or spin–orbit coupling. The free electrons' damping isn't calculated, but taken as 0.1 eV. The transitions between bands are smeared by 0.1 eV, and their lifetimes, which would smooth peaks and dips, are left out.", "A reflectance is a flat surface's at normal incidence, and the colour is that of its mirror reflection in daylight. They and ε are means over polarisations. The film is free-standing and has that mean ε, and the sunlight is AM1.5G. The sphere is far smaller than the wavelength, and a value for a range is a mean over photon energy. The dip is the lowest clear local minimum from 390 to 750 nm, and its place is only rough.", "The lowest plasmon is taken as the first energy at which ε₁ rises through zero with an ε₂ under 2, or under 5 if that zero is sharp. The strongest peak of energy loss can lie far higher. Over 8 eV ε₁ often grazes zero, so the plasmon can be many eV wide, and another zero could have counted. Its energy hasn't been tested against measurement."], "structure": {"cell": {"a": 7.361, "c": 4.039}, "sites": [["Y", "3f", 0.4078, 0, 0], ["Mg", "3g", 0.7573, 0, 0.5], ["Rh", "1a", 0, 0, 0], ["Pt", "2d", "1/3", "2/3", 0.5]], "relaxed_in": "r²SCAN", "starting_structure": "a calculated one from the Open Quantum Materials Database"}, "values": {"unscreened_plasma_energy_of_free_electrons_eV": 3.1, "least_unscreened_plasma_energy_over_polarisations_eV": 2.65, "polarisation_of_plasmon_and_onset": "along c", "lowest_plasmon_eV": 11.65, "interband_onset_eV": null, "reflectance_percent": {"450 nm": 46, "550 nm": 50, "633 nm": 58, "650 nm": 61}, "permittivity_at_633_nm": {"ε1": -6.1, "ε2": 13}, "dip_in_reflectance": {"wavelength_nm": 460, "reflectance_percent": 46}, "interband_ε2": {"0.5 eV": 90, "0.75 eV": 55, "1 eV": 43, "1.25 eV": 23, "1.5 eV": 23, "2 eV": 12, "3 eV": 12, "5 eV": 5.2}, "plasmonic_quality_−ε1/ε2_at_633_nm": 0.48, "colour_CIELAB": {"L*": 77, "a*": 4, "b*": 4, "C*": 6}, "sunlight_absorbed_by_an_opaque_piece_percent": 39, "daylight_through_a_10_nm_film_percent": 35, "width_of_hyperbolic_range_eV": 0.0, "absorption_of_a_small_sphere_in_water_um2_per_um3": {"400 to 700 nm": 21, "700 to 1350 nm": 5.5}, "mean_interband_ε2_from_800_to_2500_nm": 42}, "ground_state": {"method": "r²SCAN", "program": "our DFT code", "energy_above_hull_meV_per_atom": 10, "magnetic_order": "none"}, "repeats": [{"of": "a metal's optical spectrum", "report": ["Where the record gives no value, any figure that this repeat has for it isn't a value either.", "Optical spectrum by independent particles, in VASP with r²SCAN, on the structure that r²SCAN relaxed in our DFT code, without local fields or spin–orbit coupling. It takes from our DFT code what the highest bands add to ε₁. The free electrons' damping isn't calculated, but taken as 0.1 eV. VASP smears the transitions by 0.22 eV, against 0.1 in our DFT code, so more of the lowest ones' absorption can show at 0.5 eV.", "The free electrons' plasma energy is 3.21 eV (2.8 across c and 4.0 along c). The plasmon is given for light polarised along c, where the crystal conducts best. With the other transitions, the lowest plasmon lies at 13.01 eV, where that polarisation's ε₁ rises through zero and ε₂, with the free electrons' part, is 1.0.", "The transitions between bands give a mean ε₂ of 91 at 0.5 eV, 40 at 1 eV, 14 at 2 eV, 12 at 3 eV and 5.3 at 5 eV. For light polarised along c, their ε₂ is already over 1 at 0.3 eV, the lowest energy that is looked at, so no onset is given. A clear window, in which it stays under 1 just above the plasmon, is looked for only where the plasmon lies under 5 eV.", "At 633 nm (1.96 eV) the mean ε is −5.5 + 14i, so that −ε₁/ε₂ is 0.39, and a flat surface reflects 57%, as a mean over polarisations. By axis it reflects 56% across c and 60% along c, a contrast of 3 points by the unrounded values.", "It reflects 47% at 450 nm, 51% at 550 nm and 59% at 650 nm. In daylight that is a lightness L* of 77, with a* = 4 (red is positive and green negative) and b* = 4 (yellow is positive and blue negative), for a chroma of 5.", "An opaque piece absorbs 39% of sunlight (AM1.5G), and a free film 10 nm thick, with its ε averaged over directions, would pass 33% of daylight.", "A sphere of it in water, far smaller than the wavelength, has a cross-section for absorption, in μm² for each μm³, of 21 from 400 to 700 nm and 5.6 from 700 to 1350 nm, as means over photon energy. It has no strong, clear peak between 0.5 and 5 eV, but rises to 100 by 5 eV. The sphere's plasmon needs ε₁ near −3.5 and a small ε₂.", "From 800 to 2500 nm the transitions between bands give a mean ε₂ of 43. Within that range their ε₂ is 91 at 0.5 eV, 57 at 0.75 eV, 40 at 1 eV, 26 at 1.25 eV and 22 at 1.5 eV.", "Between 0.3 and 8 eV, ε₁ has opposite signs for two polarisations over no range that is 0.05 eV wide, so it isn't hyperbolic.", "These values are from the mean of the spectra on several k-meshes, whose plasma energies are 3.2, 3.2 and 3.2 eV."]}], "notes_on_the_results": {"notes": ["The free electrons' plasma energy is 3.10 eV (2.7 across c and 3.8 along c). The plasmon is given for light polarised along c, where the crystal conducts best. That polarisation's ε₁ first rises through zero at 3.39 eV, but with an ε₂ of 9.1 that is too damped to count as a plasmon. The lowest zero that is sharp, or has little loss, is the plasmon at 11.65 eV.", "For light polarised along c, the ε₂ of the transitions between bands is already over 1 at 0.3 eV, the lowest energy that is looked at, so no onset is given. A clear window, in which it stays under 1 just above the plasmon, is looked for only where the plasmon lies under 5 eV.", "At 633 nm, depending on the polarisation, it reflects 57% across c and 61% along c, a contrast of 4 points.", "The absorption of a small sphere of it in water has no strong, clear peak between 0.5 and 5 eV, but rises to 104 μm² per μm³ by 5 eV. The sphere's plasmon needs ε₁ near −3.5 and a small ε₂.", "From 3.39 eV to 3.44 eV, ε₁ is negative for one polarisation and positive for another. But to count as hyperbolic it has to be larger in size than ε₂ in both, and no such range is 0.05 eV wide. Within that stretch it comes nearest at 3.40 eV, where ε is −2.6 + 8.7i across c and 0.03 + 9.2i along c."]}, "run_times": {"this_property": ["Our DFT code, r²SCAN single point with independent-particle optics (9 atoms, 396 k-points, 145 bands, k·p interpolation between the k-points): 2.0 min on 4 vCPUs (AMD EPYC)."]}}